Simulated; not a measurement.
{"material": "amorphous SiO₂/largely crystalline HfO₂ with an oxide layer of 75% Pr and 25% P", "family": "dipole layers between amorphous silica and largely crystalline hafnia", "design": {"dopant": "Pr", "codopant": "P", "share": 25}, "added_cations_1e14_per_cm2": {"P": 1.81, "Pr": 5.44}, "method": "Learned potentials made this structure. NEP89 quenched the two films, and PET-MAD relaxed them, and then, with every mass set to 25 u, melted the middle of the stack at 5000 K, held it at 3200 K for 4.5 ps, cooled it to 1400 K in 9 ps and then to 100 K, and relaxed it. r²SCAN in our DFT code at 500 eV (PAW, Γ point, dipole correction) then relaxed it for up to 12 steps, towards 0.12 eV/Å. Atoms tagged 0 stayed where the potentials put them, and those tagged 2 moved as one body. The undoped stacks' and crystalline oxides' values were calculated beforehand in our DFT code, with the same PAW files. A threshold shift is the vacuum step of a blank, which is the same stack with a layer of HfO₂, less this stack's. The learned potential is poor for open 4f shells, so it melted La in place of Pr, and only the DFT relaxation tells the two apart. There Pr is trivalent, with its 4f electrons held in the core, so their levels are left out of the gap. In trials with P alone, no chain of bonds joined the silica to the hafnia in 3 of 16 cells. The shift of such a cell is that of two separate faces with the oxide between them, and not of a bonded gate stack.", "check_against_measurements": "This method missed its check: for six elements, differences between mean shifts were 0.32 V off, where 0.25 was allowed and predicting no change gives 0.44. That supports a large change's direction, and not its size. The other quantities are unchecked. No measured shift was compared for P. No measured shift was compared for Pr.", "limits": "There is no silicon channel, gate metal or fixed charge, and the layer was put at the interface by hand. The potentials have no explicit long-range electrostatics. PET-MAD's energies favour large dipoles more than r²SCAN's do, so it probably exaggerates differences between layers. The slab's free faces can set its gap. The melt's height is fixed by an assumed volume for each oxide, which the added thickness mostly repeats.", "note": "This is one small glass. Its step scatters from glass to glass by 0.6 to 1.2 V, depending on the layer, so only the mean of many is a prediction. A state's shares are as our DFT code divides it among the atoms, and another division would give other shares.", "caution": "Some of these results are doubtful; see the notes after them.", "zero_of_the_shifts": "The blank only adds HfO₂ to HfO₂, which should shift nothing, yet its vacuum step lies 0.26 ± 0.05 V from that of the stack with no layer, for an unknown cause. So the zero of these shifts is unsure by about that much, and those from the blank were mostly more negative than the measured ones.", "threshold_shift_of_all_cells_V": {"mean": -0.484, "standard_error": 0.085, "cells": 127, "mean_from_the_stack_with_no_layer": -0.223}, "r2SCAN": {"vacuum_step_hafnia_less_silica_eV": 0.638, "slab_gap_eV": 3.436, "highest_filled_state_shares": {"O": 0.95, "Si": 0.0, "Hf": 0.05, "P": 0.0, "Pr": 0.0}, "lowest_empty_state_shares": {"O": 0.66, "Si": 0.21, "Hf": 0.0, "P": 0.0, "Pr": 0.13}, "threshold_shift_V": -2.139, "largest_force_left_eV_per_angstrom": 0.722, "dopants": {"P": {"effective_coordination_number": 3.92, "oxygen_bond_angstrom": 1.545, "share_of_its_oxygens_on_Si": 0.38, "share_of_its_oxygens_on_Hf": 0.25}, "Pr": {"effective_coordination_number": 5.08, "oxygen_bond_angstrom": 2.405, "share_of_its_oxygens_on_Si": 0.3, "share_of_its_oxygens_on_Hf": 0.63}}, "Si_O_Si_bridges": 39, "oxygens_on_one_Si": 17, "O_O_bonds": 0}, "structure_from_the_learned_potentials": {"cell_angstrom": [10.5, 10.5, 30.0], "elements": "O Si O O O O Si O O O Si O O O Si O O Si O Si O Si O O O Si O Si Si O Si Si O O O O Si O O O O O Si O O O O O Si Si Si Si O O O O O O O O Si O O Si Si Si O O Si O Si O O Hf O Hf Hf Hf Hf O Hf O Hf Hf O O Hf O Hf O Hf O Hf O O Hf O O O Hf O Hf O O O O O O O O O O Hf O O O O O O O O O O O Hf Hf Hf O Hf O O Hf O O O O Hf O Hf O Hf O O O O O P O Pr O O O O O O O Pr P O Pr O O Pr Pr Pr O", "tags": "0101000010011010010001010111010000100011110111101101010110111110100100111122112212211212121122221111122122211221212221111222122111121211122221211111111111111111111111", "positions_angstrom": [[2.121, 7.28, 5.401], [5.932, 8.163, 10.192], [10.264, 1.556, 8.136], [4.382, 0.142, 12.555], [2.691, 8.242, 7.891], [8.355, 8.876, 6.956], [4.831, 10.38, 6.285], [0.05, 10.174, 6.176], [3.11, 8.181, 14.802], [6.27, 8.581, 8.524], [0.687, 0.964, 6.913], [3.387, 5.411, 16.392], [10.031, 9.204, 11.377], [10.127, 7.461, 5.772], [4.37, 6.411, 17.164], [0.096, 8.623, 8.188], [5.405, 4.219, 6.551], [2.841, 3.705, 11.078], [1.073, 3.748, 7.741], [0.381, 2.865, 8.896], [3.674, 9.359, 5.707], [9.848, 4.015, 12.959], [3.021, 3.514, 5.878], [1.789, 5.791, 14.488], [0.8, 4.905, 5.417], [5.642, 5.063, 10.241], [0.482, 8.086, 15.114], [10.077, 8.49, 16.459], [0.868, 6.426, 5.985], [7.949, 1.679, 10.336], [1.425, 3.586, 6.166], [3.498, 0.993, 8.508], [4.831, 1.484, 5.811], [4.603, 10.494, 7.877], [7.111, 8.915, 11.021], [6.742, 6.724, 6.794], [9.913, 8.779, 6.726], [4.023, 2.496, 8.11], [3.546, 0.82, 10.08], [0.012, 5.297, 12.083], [9.631, 4.439, 14.461], [1.129, 7.133, 10.072], [6.857, 8.356, 7.038], [2.416, 5.294, 11.334], [5.966, 3.315, 18.987], [9.589, 3.545, 9.606], [8.538, 3.67, 12.082], [1.055, 6.288, 7.604], [1.175, 6.273, 11.499], [1.774, 7.407, 14.447], [1.317, 7.613, 8.494], [2.092, 4.701, 15.728], [0.813, 2.128, 5.763], [0.784, 4.662, 16.698], [2.126, 0.716, 7.655], [2.206, 9.596, 11.286], [7.711, 5.374, 17.775], [6.137, 9.443, 6.042], [7.016, 4.219, 10.158], [1.661, 2.993, 10.019], [3.748, 10.135, 11.2], [1.305, 7.626, 12.684], [2.944, 2.822, 12.384], [5.452, 5.758, 7.164], [8.25, 3.248, 10.544], [3.242, 7.932, 6.373], [4.287, 6.706, 6.558], [5.901, 6.62, 10.775], [4.372, 2.923, 6.567], [5.309, 5.519, 8.771], [0.909, 9.311, 12.146], [5.514, 7.07, 16.052], [4.122, 9.765, 20.875], [6.362, 3.876, 17.088], [2.553, 3.386, 22.578], [4.303, 4.8, 23.064], [4.326, 9.254, 16.175], [9.919, 3.204, 20.422], [4.303, 10.047, 23.077], [6.057, 5.912, 22.783], [7.071, 5.949, 19.546], [9.552, 3.382, 22.582], [0.803, 4.797, 23.064], [2.714, 3.818, 20.059], [10.323, 1.289, 15.193], [2.552, 0.66, 22.781], [0.348, 6.061, 18.994], [4.302, 8.673, 24.549], [9.55, 8.829, 20.278], [7.799, 3.425, 24.536], [6.299, 9.43, 19.839], [3.888, 2.088, 20.475], [9.554, 2.131, 24.165], [2.552, 8.634, 22.594], [4.299, 3.428, 24.534], [0.804, 10.046, 23.077], [8.663, 9.002, 15.75], [8.374, 1.979, 20.393], [0.806, 7.685, 20.029], [9.247, 4.872, 16.426], [7.861, 9.721, 21.076], [7.805, 4.798, 23.067], [0.802, 6.232, 24.594], [8.168, 3.164, 16.597], [4.303, 0.989, 24.594], [6.05, 3.388, 22.58], [6.05, 8.635, 22.594], [0.703, 10.107, 20.934], [7.631, 4.529, 20.889], [0.804, 0.988, 24.595], [0.806, 3.426, 24.534], [3.26, 0.408, 15.889], [2.553, 7.379, 24.173], [5.97, 9.863, 15.14], [7.808, 6.232, 24.597], [9.553, 0.655, 22.786], [6.055, 0.66, 22.783], [2.29, 5.626, 19.036], [6.042, 0.923, 19.722], [8.069, 9.378, 18.717], [0.799, 4.729, 20.917], [9.554, 5.91, 22.779], [9.551, 8.631, 22.592], [4.303, 6.233, 24.593], [6.562, 2.6, 20.698], [7.802, 10.045, 23.079], [6.053, 2.136, 24.164], [1.147, 2.212, 20.074], [2.481, 0.542, 20.498], [2.866, 0.324, 18.592], [5.453, 9.983, 17.816], [2.554, 2.136, 24.163], [5.81, 7.48, 19.923], [2.552, 5.912, 22.778], [5.27, 5.537, 18.149], [7.92, 6.27, 15.39], [4.558, 1.545, 18.41], [7.803, 0.986, 24.599], [9.554, 7.378, 24.173], [0.803, 8.673, 24.549], [6.055, 7.381, 24.174], [4.122, 4.971, 20.953], [7.798, 8.672, 24.55], [0.139, 9.726, 17.333], [0.069, 2.455, 12.964], [4.523, 8.879, 10.489], [10.185, 1.107, 13.708], [4.434, 4.075, 10.685], [8.622, 10.165, 9.9], [3.098, 2.978, 18.198], [5.552, 2.068, 16.668], [8.802, 6.948, 19.917], [8.841, 0.552, 13.273], [6.246, 6.907, 13.696], [3.734, 7.805, 17.656], [10.057, 7.019, 17.283], [4.007, 1.87, 14.131], [6.438, 6.22, 15.027], [2.422, 3.183, 15.296], [1.432, 1.431, 17.007], [0.815, 0.021, 13.271], [5.918, 4.775, 15.215], [7.434, 8.992, 13.665], [3.305, 7.293, 20.418], [7.61, 0.266, 16.925], [9.82, 4.278, 18.762]]}, "structure_after_r2SCAN": {"cell_angstrom": [10.5, 10.5, 30.0], "elements": "O Si O O O O Si O O O Si O O O Si O O Si O Si O Si O O O Si O Si Si O Si Si O O O O Si O O O O O Si O O O O O Si Si Si Si O O O O O O O O Si O O Si Si Si O O Si O Si O O Hf O Hf Hf Hf Hf O Hf O Hf Hf O O Hf O Hf O Hf O Hf O O Hf O O O Hf O Hf O O O O O O O O O O Hf O O O O O O O O O O O Hf Hf Hf O Hf O O Hf O O O O Hf O Hf O Hf O O O O O P O Pr O O O O O O O Pr P O Pr O O Pr Pr Pr O", "tags": "0101000010011010010001010111010000100011110111101101010110111110100100111122112212211212121122221111122122211221212221111222122111121211122221211111111111111111111111", "positions_angstrom": [[2.121, 7.28, 5.401], [5.935, 8.183, 10.148], [10.264, 1.556, 8.136], [4.501, 0.212, 12.475], [2.691, 8.242, 7.891], [8.355, 8.876, 6.956], [4.831, 10.38, 6.285], [0.05, 10.174, 6.176], [3.134, 7.988, 14.36], [6.27, 8.581, 8.524], [0.687, 0.964, 6.913], [3.326, 5.172, 15.948], [10.188, 9.106, 11.076], [10.127, 7.461, 5.772], [4.256, 6.193, 16.765], [0.096, 8.623, 8.188], [5.405, 4.219, 6.551], [2.859, 3.694, 11.037], [1.073, 3.748, 7.741], [0.381, 2.865, 8.896], [3.674, 9.359, 5.707], [9.839, 3.822, 12.767], [3.021, 3.514, 5.878], [1.563, 5.687, 14.286], [0.8, 4.905, 5.417], [5.629, 5.112, 10.251], [0.654, 8.124, 15.158], [9.916, 8.248, 16.274], [0.868, 6.426, 5.985], [7.636, 1.806, 10.106], [1.425, 3.586, 6.166], [3.498, 0.993, 8.508], [4.831, 1.484, 5.811], [4.603, 10.494, 7.877], [7.141, 8.858, 10.998], [6.742, 6.724, 6.794], [9.913, 8.779, 6.726], [4.023, 2.496, 8.11], [3.462, 0.812, 10.071], [-0.026, 5.118, 11.878], [9.712, 4.229, 14.271], [1.142, 7.066, 10.028], [6.857, 8.356, 7.038], [2.44, 5.278, 11.3], [5.746, 3.018, 18.501], [9.57, 3.52, 9.586], [8.451, 3.527, 12.013], [1.055, 6.288, 7.604], [1.13, 6.164, 11.413], [1.714, 7.291, 14.274], [1.317, 7.613, 8.494], [1.93, 4.538, 15.443], [0.813, 2.128, 5.763], [0.707, 4.51, 16.518], [2.126, 0.716, 7.655], [2.341, 9.461, 11.387], [7.473, 5.247, 17.256], [6.137, 9.443, 6.042], [7.078, 4.424, 10.136], [1.656, 2.992, 9.991], [3.794, 10.154, 11.189], [1.133, 7.508, 12.586], [2.92, 2.794, 12.308], [5.452, 5.758, 7.164], [8.165, 3.276, 10.439], [3.242, 7.932, 6.373], [4.287, 6.706, 6.558], [5.823, 6.673, 10.733], [4.372, 2.923, 6.567], [5.309, 5.519, 8.771], [0.93, 9.19, 12.02], [5.42, 6.786, 15.659], [3.975, 9.523, 20.313], [6.196, 3.678, 16.68], [2.436, 3.136, 22.026], [4.187, 4.55, 22.512], [4.204, 9.102, 15.776], [9.767, 2.962, 19.882], [4.186, 9.797, 22.525], [5.941, 5.662, 22.231], [7.001, 5.819, 19.087], [9.435, 3.132, 22.03], [0.686, 4.548, 22.512], [2.632, 3.584, 19.564], [9.958, 1.054, 14.934], [2.436, 0.41, 22.229], [0.324, 5.778, 18.574], [4.185, 8.424, 23.997], [9.481, 8.697, 19.476], [7.683, 3.175, 23.984], [6.14, 9.19, 19.446], [3.71, 1.82, 19.944], [9.437, 1.882, 23.613], [2.436, 8.384, 22.042], [4.183, 3.178, 23.982], [0.688, 9.796, 22.525], [8.68, 8.818, 15.362], [8.262, 1.744, 19.711], [0.751, 7.465, 19.454], [9.111, 4.694, 16.144], [7.827, 9.524, 20.488], [7.688, 4.548, 22.515], [0.686, 5.982, 24.042], [8.0, 2.969, 16.237], [4.187, 0.739, 24.042], [5.934, 3.138, 22.028], [5.934, 8.385, 22.042], [0.554, 9.904, 20.385], [7.521, 4.289, 20.337], [0.687, 0.738, 24.043], [0.689, 3.176, 23.982], [3.156, 0.285, 15.502], [2.437, 7.129, 23.621], [5.935, 9.599, 14.837], [7.692, 5.982, 24.045], [9.436, 0.405, 22.234], [5.939, 0.41, 22.231], [2.264, 5.391, 18.564], [5.916, 0.685, 19.262], [7.684, 9.017, 18.138], [0.691, 4.486, 20.349], [9.438, 5.66, 22.227], [9.435, 8.382, 22.04], [4.187, 5.983, 24.041], [6.469, 2.363, 20.168], [7.685, 9.796, 22.527], [5.937, 1.886, 23.612], [0.974, 1.992, 19.374], [2.319, 0.285, 19.961], [2.669, 0.103, 18.057], [5.225, 9.815, 17.403], [2.438, 1.886, 23.611], [5.649, 7.234, 19.489], [2.435, 5.662, 22.226], [5.116, 5.31, 17.767], [7.765, 6.076, 14.824], [4.433, 1.265, 17.935], [7.687, 0.737, 24.047], [9.438, 7.128, 23.621], [0.687, 8.423, 23.997], [5.938, 7.131, 23.622], [4.042, 4.699, 20.44], [7.682, 8.422, 23.998], [-0.324, 9.32, 17.505], [-0.021, 2.224, 12.729], [4.572, 8.96, 10.415], [10.009, 0.89, 13.444], [4.465, 4.07, 10.672], [8.598, 10.321, 10.097], [3.018, 2.774, 17.67], [5.437, 1.849, 16.158], [8.713, 6.777, 19.392], [8.758, 0.322, 12.777], [5.96, 6.63, 13.272], [3.607, 7.594, 17.214], [9.828, 6.706, 16.856], [4.088, 1.886, 14.035], [6.253, 5.941, 14.58], [2.161, 3.015, 14.98], [1.34, 1.463, 16.653], [0.688, -0.164, 13.171], [5.78, 4.482, 14.746], [7.357, 8.537, 13.466], [3.213, 7.064, 19.949], [7.429, 0.072, 16.503], [9.555, 4.115, 18.294]]}, "notes_on_the_results": {"known_limit": "Where our DFT code holds a lanthanide's 4f shell in the core, it uses pslibrary's PAW files with an added f projector. That projector was set by agreement with VASP, so a repeat in VASP isn't wholly independent. "}, "run_times": ["melt and quench of 2 cells with the learned potential PET-MAD, 64 runs (166 atoms): 2,110 to 5,185 s each on 4 vCPUs (AMD EPYC, Intel Xeon).", "r²SCAN relaxation in our DFT code, 127 runs (166 atoms): 153 to 1,042 s each on 16 vCPUs (AMD EPYC, Intel Xeon).", "HSE06 single point in our DFT code, 4 runs (166 atoms): 473 to 722 s each on 16 vCPUs (AMD EPYC)."]}